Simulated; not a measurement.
{"formula": "Cu2PdTe4", "space_group": "Imma", "property": "orbital make-up of the electronic states", "method": {"name": "r²SCAN, with Löwdin's projections of the states", "program": "our DFT code", "known_error": "In our tests on 61 crystals, our DFT code and VASP agreed within 0.05 eV on a centre and 1 point on a share nine times in ten, but another choice of orbitals often changes a share by 10 to 60% of itself, and typically moves a centre by 0.1 eV, or by 0.3 for an early metal's d and 0.7 for a metal's p."}, "notes": ["Our DFT code projects the states on free atoms' orbitals, made orthogonal by Löwdin's method, and our own script averages over energy, so counts and shares are approximate.", "A shell's centre is the mean energy of the middle 80% of its filled states, over all its element's atoms, and its marks are the means around their 10% and 90% points. Its count includes its share of the bonds, so a formally empty shell has one too.", "Energies are from the Fermi level, and states are counted down to −12 eV, or −17 for Te 5s and Te 5p. A shell may have gaps between its marks, so its centre is a mean and needn't be a level. Weight in a distant band can pull a mark far out, and the centre too.", "Densities of states are of both spins, and are converged to about 5%, except beside narrow peaks and in dips. Those at the Fermi level are averaged over about 0.1 eV, so beside a steep edge they take in its tail.", "The rest of the states lies in shells that aren't named, such as most elements' outer s, or in no orbital, as between the atoms. Most metals' empty p shells aren't projected on, so their neighbours' counts and shares take in part of that weight.", "These states are calculated without spin–orbit coupling, which would split Te 5p."], "structure": {"cell": {"a": 7.605, "b": 8.024, "c": 11.192}, "sites": [["Cu", "4c", 0.25, 0.25, 0.25], ["Cu", "4e", 0, 0.25, 0.6357], ["Pd", "4a", 0, 0, 0], ["Te", "8h", 0, 0.0151, 0.2415], ["Te", "8i", 0.2381, 0.25, 0.0088]], "relaxed_in": "r²SCAN", "starting_structure": "a calculated one from the Alexandria database"}, "values": {"filled_shells": {"Cu 3d": {"electrons_per_atom": 9.7, "centre_eV": -3.1, "lower_mark_eV": -4.2, "upper_mark_eV": -2.0}, "Pd 4d": {"electrons_per_atom": 9.1, "centre_eV": -3.88, "lower_mark_eV": -5.3, "upper_mark_eV": -2.3}, "Te 5s": {"electrons_per_atom": 1.9, "centre_eV": -11.62, "lower_mark_eV": -12.5, "upper_mark_eV": -7.4}, "Te 5p": {"electrons_per_atom": 4.3, "centre_eV": -3.2, "lower_mark_eV": -5.5, "upper_mark_eV": -0.6}}, "states_at_the_fermi_level_per_eV_per_atom": 0.58, "mean_states_per_eV_per_atom_in_ranges_from_the_fermi_level": {"−1.5 to 0 eV": 0.53, "−0.3 to 0 eV": 0.63, "0 to 0.3 eV": 0.67, "0 to 1.5 eV": 0.54}, "shares_at_the_fermi_level_percent": {"Te 5p": 72, "Cu 3d": 14, "Pd 4d": 8, "Te 5s": 2, "the rest": 4}, "states_at_the_fermi_level_per_eV_per_atom_of_its_element": {"Cu 3d": 0.29, "Pd 4d": 0.31, "Te 5s": 0.023, "Te 5p": 0.73}}, "ground_state": {"method": "r²SCAN", "program": "our DFT code", "energy_above_hull_meV_per_atom": 68, "magnetic_order": "none"}, "notes_on_the_results": {"notes": ["Within 1.5 eV of the Fermi level the density of states, per eV and atom and averaged over about 0.1 eV, is highest (0.76) at +1.45 eV. Within 1.5 eV of the Fermi level it is lowest (0.28) at −1.05 eV."]}, "run_times": {"this_property": ["Our DFT code, r²SCAN single point with density of states (14 atoms, 7×7×7 k-mesh, 12×12×12 k-mesh for the density of states): 2.0 min on 16 vCPUs (Intel Xeon)."]}}